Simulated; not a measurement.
{"step": "cyclo[CH2CH2CH2CH2CH]* → cyclo[CH2CH2CH2CHCH]* + H*", "face": "RuAl(100)", "about": "Part of a network of reactions for the thermal atomic layer deposition of RuAl on itself. The slab was cut from the crystal at rev-vdW-DF2's lattice (a = 2.993 Å), and is 8.8 Å thick, with its lowest 57% of atoms held and Al outermost. In rev-vdW-DF2 it had the lowest surface energy of 8 endings of 5 low-index faces that aren't polar, each in its smallest cell, at chemical potentials midway between those of the film's equilibria with its two neighbouring solids. In rev-vdW-DF2's tests of this slab with Cl, CO and an adatom, a finer k-mesh than the energies' moved an energy of adsorption by up to 0.02 eV (0.9%), a wider cell (where the site was the same) by 0.02 eV (0.9%), and more held layers by 0.02 eV (1.2%), where the percentages are of those energies' mean size.", "method": "Plane-wave PAW DFT in our DFT code. rev-vdW-DF2 made the structures and vibrations, from starts that learned potentials proposed, and r²SCAN+rVV10, optB88-vdW and RPBE are single points on those structures. optB88-vdW is close kin to rev-vdW-DF2, so their agreement shows little, and RPBE has no dispersion, so it binds large fragments too weakly. A star marks what is adsorbed. Each fragment is alone in its cell on a clean face, where a film that grows is crowded and rough. Energies are electronic, with no zero-point energy unless they say so. The slab is Al48Ru36, with its lowest 48 atoms held, in a cell of 1.07 nm² by 27.5 Å, with a dipole correction. Its k-mesh is 2×2 shifted for structures and 3×3 for energies, which are extrapolated from a Gaussian smearing of 0.2 eV. Each energy had a search for lower electronic states. rev-vdW-DF2's also tested for a magnet, and the other methods have spin only where it found one. Wavenumbers are with the slab held still, so by the reduced mass the stretch of a bond to one of its atoms is too low, by up to about half where that atom is much the lighter. Reactants and products are each at their lowest found, and apart, from runs that aren't among those timed here. Atoms count as bonded within 1.22 times the sum of their covalent radii plus 0.1 Å, and hollows of different stacking aren't told apart.", "search": "The learned potential PET-MAD began 18 scans and 40 guesses with the bonds half made, and refined the lowest, which it also tried at 24 other places. Another learned potential climbed from 32 copies of the lowest tops. DFT tried 3 of the lowest paths, and a lower one may exist. Moves between sites and conformers are taken to be faster than the step. One calculator jumped between all these structures, which is the likely cause of any warning on its trajectory's energy.", "known_errors": ["Against 15 barriers of small molecules on Ru, Rh, Ir and NiAl, derived from measurements (three are those of functionals that match molecular beams, one of them RPBE), the mean absolute error was 0.41 eV (46% of the mean size) in rev-vdW-DF2, 0.50 (55%) in r²SCAN+rVV10, 0.35 (39%) in optB88-vdW and 0.16 (18%) in RPBE. On average rev-vdW-DF2 put the 7 from the gas 0.56 eV (77%) too low, the 5 splittings on the surface 0.29 eV (31%) too low and the 3 recombinations 0.28 eV (22%) too high. In rev-vdW-DF2, 29 differences between them of over 0.2 eV (0.87 on average) were 58% off, and 86% had the right sign. So rev-vdW-DF2 missed our pass mark (0.2 eV and 25%, with differences under 50% off and 85% right in sign). RPBE met it. Trends between faces are barely tested. No measured case had a halogen, a precursor or a large ligand, or was on Mo or a silicide.", "A random 162 steps were searched again on PET-MAD alone, about three times as hard and from another seed. In rev-vdW-DF2 its top was over 0.1 eV lower (about 14% of a typical barrier) in 24, and that much higher in 11. Only 10 of the lower ones were converged saddles that lead to the products, and those were at most 0.5 eV lower.", "As a test of the program alone, VASP made r²SCAN+rVV10 single points on the same structures for 1099 steps of smaller fragments without spin. Its barriers differed from our DFT code's by a mean 0.004 eV (0.6% of their mean size), and by at most 0.03."], "outcome": "The top is a saddle that was converged on DFT's forces, with a negative curvature along its mode. DFT relaxations from its two sides gave the structures before and after it. Those could stop at 0.05 eV/Å, so either may be a shelf and no true minimum.", "top_above_the_reactants_eV": {"rev-vdW-DF2": 1.05, "r²SCAN+rVV10": 1.14, "optB88-vdW": 1.04, "RPBE": 1.1, "range": "0.10 eV, 9% of their mean size (0.10 eV without RPBE)"}, "reaction_energy_eV": {"rev-vdW-DF2": 0.3, "r²SCAN+rVV10": 0.57, "optB88-vdW": 0.22, "RPBE": 0.4, "range": "0.35 eV, 94% of their mean size (0.35 eV without RPBE)", "signs": "agree"}, "rates": {"about": "By transition-state theory, at kT/h over the highest in free energy of the top and the two sides, with no tunnelling, diffusion or count of equivalent paths. Where two fragments meet, a constant is per site, and is to be multiplied by both coverages. The adsorbate's atoms vibrate harmonically on a rigid slab, with imaginary modes and those under 50 cm⁻¹ raised to that, which understates the entropy of what is loosely bound.", "°C": [200, 300, 400], "forward": {"rev-vdW-DF2_zero_point_change_to_the_top_eV": -0.13, "rev-vdW-DF2_prefactor_over_the_top_at_300_°C_per_s": "6.3e+12", "log10_rate_constant_per_s": {"rev-vdW-DF2": [2.9, 4.7, 6.0], "r²SCAN+rVV10": [1.9, 3.9, 5.3], "optB88-vdW": [3.0, 4.8, 6.1], "RPBE": [2.3, 4.2, 5.6], "range": [1.1, 0.9, 0.8], "range_without_RPBE": [1.1, 0.9, 0.8]}}, "backward": {"rev-vdW-DF2_zero_point_change_to_the_top_eV": 0.03, "rev-vdW-DF2_prefactor_over_the_top_at_300_°C_per_s": "5.0e+13", "log10_rate_constant_per_s": {"rev-vdW-DF2": [5.3, 6.8, 7.9], "r²SCAN+rVV10": [7.2, 8.4, 9.2], "optB88-vdW": [4.6, 6.2, 7.4], "RPBE": [5.8, 7.2, 8.2], "range": [2.6, 2.2, 1.8], "range_without_RPBE": [2.6, 2.2, 1.8]}}}, "in_rev-vdW-DF2": {"apart": {"cyclo[CH2CH2CH2CH2CH]*": "C to 1 Al", "cyclo[CH2CH2CH2CHCH]*": "C to 1 Al (×2)", "H*": "H to 1 Al"}, "along_the_path": {"before": {"eV_against_the_top_on_the_structures_mesh": -1.05, "parting_C3–H5_Å": 1.12, "bonded": "C to 1 Al"}, "top": {"eV_against_the_top_on_the_structures_mesh": 0.0, "parting_C3–H5_Å": 1.95, "bonded": "C to 1 Al; H to 1 Al"}, "after": {"eV_against_the_top_on_the_structures_mesh": -0.3, "parting_C3–H5_Å": 2.95, "bonded": "H to 1 Al"}}, "at_the_top": {"bonds_to_the_slab_Å": {"C1–Al(s)": [2.35], "H5–Al(s)": [1.66]}, "own_bonds_Å": {"C1–C3": 1.39, "C3–C6": 1.5, "C6–C9": 1.54, "C1–C12": 1.53, "C9–C12": 1.54}, "bader_charge_e": -0.89, "bader_charges_e": {"C1": -0.34, "C3": -0.01, "C6": 0.05, "C9": 0.04, "C12": 0.04}, "work_function_eV": {"clean": 3.36, "with_it": 3.15}, "largest_move_of_a_slab_atom_Å": 0.21, "wavenumbers_cm-1": "326i 48 57 97 118 182 236 305 419 556 603 723 787 823 853 885 909 915 943 1001 1007 1069 1091 1159 1193 1248 1260 1277 1312 1409 1421 1429 1447 1605 2874 2895 2912 2927 2982 2999 3003 3105", "structure_Å": "C1 0.00 0.00 2.51; H2 -1.07 -0.16 2.29; C3 0.41 1.21 3.04; H4 -0.19 2.12 3.02; H5 1.52 2.30 1.85; C6 1.55 1.02 4.01; H7 1.11 0.99 5.03; H8 2.30 1.82 4.00; C9 2.09 -0.37 3.62; H10 2.61 -0.88 4.44; H11 2.81 -0.25 2.79; C12 0.85 -1.12 3.11; H13 1.09 -1.93 2.41; H14 0.31 -1.59 3.96; Al(s) 0.02 0.01 0.16; Al(s) 1.66 2.49 0.21"}}, "run_times": ["a search for a fragment's poses with the learned potential PET-MAD (98 atoms): 531 s on 16 vCPUs (AMD EPYC).", "a search for a step's saddles with the learned potential PET-MAD (98 atoms): 1,164 s on 16 vCPUs (AMD EPYC).", "rev-vdW-DF2 search for a saddle and its ends in our DFT code, with the learned potential PET-MAD choosing the steps (98 atoms): 894 s on 16 vCPUs (AMD EPYC).", "rev-vdW-DF2 relaxation of a slab in our DFT code (84 atoms): 28 s on 16 vCPUs (AMD EPYC).", "rev-vdW-DF2 single point on a slab in our DFT code, with a search for lower electronic states, 3 runs (84 to 98 atoms): 16 to 420 s each on 16 vCPUs (AMD EPYC).", "r²SCAN+rVV10 single point on a slab in our DFT code, with a search for lower electronic states, 2 runs (84 to 98 atoms): 105 to 192 s each on 16 vCPUs (AMD EPYC).", "optB88-vdW single point on a slab in our DFT code, with a search for lower electronic states, 2 runs (84 to 98 atoms): 30 to 62 s each on 16 vCPUs (AMD EPYC).", "RPBE single point on a slab in our DFT code, with a search for lower electronic states, 2 runs (84 to 98 atoms): 25 to 55 s each on 16 vCPUs (AMD EPYC).", "searches for saddles and their ends with a learned potential, and not DFT (98 atoms): 22 s on one shared H100.", "rev-vdW-DF2 force constants of an adsorbate by finite differences in our DFT code, 3 runs (98 atoms): 422 to 586 s each on 16 vCPUs (AMD EPYC)."]}